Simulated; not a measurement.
{"formula": "In14Sn5S26", "space_group": "Cm", "property": "relaxed structure and formation energy", "method": {"name": "r²SCAN", "program": "dft", "known_error": "On compounds other than oxides and halides in our tests, it missed measured formation enthalpies by 0.06 eV per atom and volumes by 1.6% on average. Its competing phases and elements may have used any of our builds. Put on one zero, their energies agreed within 0.13 meV per atom in nine of ten, but about one magnetic run in fifty ended in another state."}, "notes": ["The values with spin–orbit coupling rest on a further run, with no atom moved. All the others leave it out.", "The hull is built from a list of measured and predicted phases of these elements, in the same method. Most of those were relaxed by a learned potential and then loosely by DFT, which in a few left the potential's cell as it was.", "A label such as In1 counts that element's sites, in the structure's order.", "Our list of phases has no other structure of this formula, so none was compared.", "The relaxed crystal is itself among the listed phases, one from the Materials Project."], "caution": "Some of these results are doubtful; see the notes after them.", "structure": {"cell": {"a": 38.243, "b": 3.864, "c": 13.952, "beta": 91.23}, "sites": [["In", "2a", 0, 0, 0], ["In", "2a", -0.0012, 0, 0.5014], ["In", "2a", 0.1018, 0, 0.4624], ["In", "2a", 0.1637, 0, 0.9331], ["In", "2a", 0.2406, 0, 0.1426], ["In", "2a", 0.2776, 0, 0.5894], ["In", "2a", 0.4153, 0, 0.0216], ["In", "2a", 0.4571, 0, 0.7158], ["In", "2a", 0.5402, 0, 0.2933], ["In", "2a", 0.5895, 0, 1.0105], ["In", "2a", 0.7153, 0, 0.4055], ["In", "2a", 0.7493, 0, 0.8747], ["In", "2a", 0.8317, 0, 0.0671], ["In", "2a", 0.8926, 0, 0.5394], ["Sn", "2a", 0.3285, 0, 0.3644], ["Sn", "2a", 0.3422, 0, 0.807], ["Sn", "2a", 0.4332, 0, 0.3066], ["Sn", "2a", 0.569, 0, 0.747], ["Sn", "2a", 0.6642, 0, 0.6387], ["S", "2a", 0.0016, 0, 0.6816], ["S", "2a", 0.0548, 0, 0.8986], ["S", "2a", 0.0838, 0, 0.2893], ["S", "2a", 0.1101, 0, 0.6449], ["S", "2a", 0.1273, 0, 0.0793], ["S", "2a", 0.2038, 0, 0.2884], ["S", "2a", 0.211, 0, 0.8118], ["S", "2a", 0.2129, 0, 0.5456], ["S", "2a", 0.2941, 0, 0.9427], ["S", "2a", 0.3481, 0, 0.5505], ["S", "2a", 0.3654, 0, 0.1424], ["S", "2a", 0.4464, 0, 0.5018], ["S", "2a", 0.466, 0, 0.9006], ["S", "2a", 0.5316, 0, 0.1028], ["S", "2a", 0.5459, 0, 0.4866], ["S", "2a", 0.6295, 0, 0.8544], ["S", "2a", 0.6454, 0, 0.4542], ["S", "2a", 0.7125, 0, 0.0323], ["S", "2a", 0.7815, 0, 0.4521], ["S", "2a", 0.7836, 0, 0.1852], ["S", "2a", 0.7873, 0, 0.7158], ["S", "2a", 0.8727, 0, 0.9246], ["S", "2a", 0.8836, 0, 0.3594], ["S", "2a", 0.9112, 0, 0.7111], ["S", "2a", 0.9462, 0, 0.1078], ["S", "2a", 0.9909, 0, 0.3204]], "relaxed_in": "r²SCAN", "before_relaxation": {"source": "a calculated one from the Materials Project", "space_group": "Cm", "cell": {"a": 38.321, "b": 3.902, "c": 13.882, "beta": 90.93}, "sites": [["In", "2a", 0, 0, 0], ["In", "2a", 0.0002, 0, 0.4993], ["In", "2a", 0.1044, 0, 0.4602], ["In", "2a", 0.164, 0, 0.932], ["In", "2a", 0.2442, 0, 0.1317], ["In", "2a", 0.2797, 0, 0.5866], ["In", "2a", 0.4132, 0, 0.0088], ["In", "2a", 0.4582, 0, 0.708], ["In", "2a", 0.5413, 0, 0.292], ["In", "2a", 0.5878, 0, 0.9984], ["In", "2a", 0.7169, 0, 0.4023], ["In", "2a", 0.7504, 0, 0.8783], ["In", "2a", 0.8316, 0, 0.0673], ["In", "2a", 0.8953, 0, 0.5356], ["Sn", "2a", 0.3297, 0, 0.3553], ["Sn", "2a", 0.3475, 0, 0.7821], ["Sn", "2a", 0.4313, 0, 0.2768], ["Sn", "2a", 0.5692, 0, 0.7301], ["Sn", "2a", 0.6676, 0, 0.6431], ["S", "2a", 0.0032, 0, 0.6821], ["S", "2a", 0.0537, 0, 0.8924], ["S", "2a", 0.0853, 0, 0.2874], ["S", "2a", 0.1116, 0, 0.6434], ["S", "2a", 0.1243, 0, 0.074], ["S", "2a", 0.2077, 0, 0.2859], ["S", "2a", 0.2128, 0, 0.8095], ["S", "2a", 0.2146, 0, 0.5495], ["S", "2a", 0.2914, 0, 0.9589], ["S", "2a", 0.3504, 0, 0.5514], ["S", "2a", 0.367, 0, 0.1449], ["S", "2a", 0.4478, 0, 0.5128], ["S", "2a", 0.4661, 0, 0.8981], ["S", "2a", 0.5305, 0, 0.101], ["S", "2a", 0.5476, 0, 0.4905], ["S", "2a", 0.631, 0, 0.8478], ["S", "2a", 0.6481, 0, 0.4551], ["S", "2a", 0.7113, 0, 0.033], ["S", "2a", 0.7833, 0, 0.4525], ["S", "2a", 0.7853, 0, 0.1917], ["S", "2a", 0.7919, 0, 0.7194], ["S", "2a", 0.8723, 0, 0.923], ["S", "2a", 0.8851, 0, 0.3541], ["S", "2a", 0.9099, 0, 0.7134], ["S", "2a", 0.9442, 0, 0.106], ["S", "2a", 0.992, 0, 0.3182]]}}, "values": {"formation_energy_eV_per_atom": -0.68, "energy_above_hull_meV_per_atom": 25, "cohesive_energy_eV_per_atom": 3.5, "band_gap_eV": 0.89, "gap_is_direct": false, "least_direct_gap_eV": 0.91, "density_g_per_cm3": 4.89, "volume_Å3_per_atom": 22.9, "magnetic_order": "none", "formation_energy_with_spin_orbit_eV_per_atom": -0.676, "band_gap_with_spin_orbit_eV": 0.88, "least_direct_gap_with_spin_orbit_eV": 0.91, "dimensions_of_bonding": 3, "is_polar": true, "nearest_neighbours_Å": {"In–S": 2.48, "Sn–S": 2.66}, "neighbours": {"In1, In2, In6, In7, In9, In11, In12 and In14": "6 S at 2.48 to 2.88 Å", "In3 and In13": "6 S (4 at 2.50 to 2.56 and 2 at 2.91 to 2.95 Å)", "In4": "6 S (2 at 2.50, 2 at 2.57 and 2 at 3.00 Å)", "In5": "5 S (1 at 2.50, 2 at 2.60 and 2 at 2.68 Å) [InS₅ square pyramid]", "In8": "6 S (5 at 2.59 to 2.62 and 1 at 3.01 Å)", "In10": "6 S at 2.58 to 2.80 Å [InS₆ octahedron, angles 80 to 107°]", "Sn1 and Sn3": "5 S at 2.69 to 2.94 Å [more S from 3.42 Å]", "Sn2": "5 S (1 at 2.67, 2 at 2.78 and 2 at 3.11 Å) [3 more S at 3.55 to 3.59 Å]", "Sn4": "7 S (5 at 2.73 to 2.92 and 2 at 3.33 Å) [1 more S at 3.72 Å]", "Sn5": "6 S at 2.66 to 3.32 Å [2 more S at 3.55 Å]", "S1": "3 In (1 at 2.51 and 2 at 2.62 Å) and 2 Sn at 3.33 Å", "S2": "3 In (1 at 2.55 and 2 at 2.80 Å) and 2 Sn at 2.92 Å", "S3, S5, S6, S7 and S11": "3 In at 2.50 to 2.58 Å", "S4 and S23": "1 In at 2.53 to 2.56 Å and 4 Sn at 2.82 to 2.89 Å", "S8, S19 and S26": "3 In at 2.54 to 2.75 Å and 2 Sn at 2.92 to 3.00 Å", "S9": "1 Sn at 2.67 Å and 4 In (2 at 2.74 and 2 at 2.95 Å)", "S10 and S17": "3 In at 2.56 to 2.77 Å and 1 Sn at 2.66 to 2.69 Å", "S12": "1 Sn at 2.76 Å and 5 In (2 at 2.78, 2 at 2.88 and 1 at 3.01 Å)", "S13 and S14": "4 In at 2.59 to 2.70 Å", "S15": "5 In (2 at 2.65, 1 at 2.70 and 2 at 2.91 Å)", "S16": "3 In (2 at 2.57 and 1 at 2.69 Å) and 2 Sn at 2.73 and 3.32 Å", "S18": "5 In (1 at 2.64, 2 at 2.68 and 2 at 3.00 Å)", "S20, S24 and S25": "3 In at 2.48 to 2.61 Å", "S21": "3 In (2 at 2.64 and 1 at 2.68 Å) and 2 Sn at 3.11 Å", "S22": "3 In (1 at 2.56 and 2 at 2.85 Å) and 2 Sn at 2.78 Å"}, "shortest_distances_of_other_pairs_Å": {"In–In": 3.62, "In–Sn": 3.73, "Sn–Sn": 3.86}, "lowest_mixture_of_other_formulas": [{"formula": "In2S3", "space_group": "I4_1/amd", "share_of_atoms": 0.778, "formation_energy_eV_per_atom": -0.767, "structure_is_from": "the Materials Project"}, {"formula": "SnS", "space_group": "Pnma", "share_of_atoms": 0.222, "formation_energy_eV_per_atom": -0.488, "structure_is_from": "the Materials Project"}], "energy_above_that_mixture_meV_per_atom": 25}, "measured": ["Measured on In14Sn5S26 (monoclinic, high-temperature form): density 4.98 g/cm³ (single crystal, experimental density)."], "notes_on_the_results": {"notes": ["DFT reaches this structure both by itself and after a learned potential has taken the relaxation's first steps. No distortion of lower symmetry was looked for, except any that an order of spins or orbitals brings, so the crystal may be unstable against one.", "The crystal's relaxation moved far from the starting structure.", "Through its 5 to 6 S, each In shares a face with 0 to 1 Sn, edges with 3 to 8 In and 0 to 4 Sn, and corners with 1 to 8 In (In–S–In 105 to 175°) and 0 to 6 Sn. Through its 5 to 7 S, each Sn shares faces with 0 to 1 In and 0 to 3 Sn, edges with 1 to 6 In and 0 to 3 Sn, and corners with 3 to 12 In and 0 to 2 Sn.", "The formation energy is relative to tetragonal In, grey Sn and orthorhombic S₈.", "No moments survive from a start with parallel spins.", "The band gap is indirect, from the zone-boundary point k = (1, 0, −0.5) to Γ. At their nearest, the two edges' k-points lie 0.28 Å⁻¹ apart. The least direct gap lies at Γ. Here k is in the reciprocal axes of the conventional cell.", "At its size, the gap in r²SCAN is typically 20 to 40% too narrow, by our tests, and can be under half the real one."]}, "run_times": {"relaxation_and_ground_state": ["The learned potential PET-MAD, first guess at the structure, which DFT may not use (45 atoms): 14 s on 4 vCPUs (AMD EPYC).", "r²SCAN single point, 4 runs (45 atoms): from 21 s (40 k-points) to 50 s (20 k-points, spin-polarised) on 16 vCPUs (Intel Xeon), summing to 2.5 min.", "r²SCAN relaxation, 2 runs (45 atoms): 79 s (20 k-points, 8 steps) and 1.7 min (40 k-points, 6 steps) on 16 vCPUs (Intel Xeon).", "r²SCAN single point with band energies, 2 runs (45 atoms, 40 k-points): 70 s (bands at 10 k-points) and 2.3 min (bands at 73 k-points) on 16 vCPUs (Intel Xeon).", "r²SCAN+SOC single point with band energies (45 atoms, 40 k-points, bands at 9 k-points): 68 s on 16 vCPUs (AMD EPYC).", "Together these used 2.7 vCPU-hours."]}}